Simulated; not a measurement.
{"formula": "CaMg2N2", "space_group": "P-3m1", "property": "point defect", "of": {"defect": "Nd on Ca's site"}, "method": {"name": "r²SCAN supercell at one k-point, searched from several starting structures in PBEsol, corrected for its size, and set against HSE06's band edges, with the 4f electrons of Nd held in the core, as many as Nd³⁺ has", "program": "VASP 6.6.1, with our DFT code for the band edges and the permittivity, and pydefect 0.10.1 for the correction", "known_error": "This sort of defect wasn't checked systematically, but donors' levels deeper than 0.1 eV were 0.4 eV from measured ones on average, and anion vacancies' 0.6 eV; any level at which the 4f shell of Nd gains or loses an electron is missing, and so is any charge that needs one; formation energies were 0.5 eV off for Schottky and Frenkel pairs, nearly all in halides, and a like calculation of neutral oxygen vacancies was 0.8 eV off."}, "notes": ["Charges from +1 to −3 were calculated, in a supercell of 90 atoms whose images lie 10.6 Å apart. There, at one mean-value k-point, away from Γ, VASP relaxed 19 defect structures with PBEsol, and then, with r²SCAN, the best at each charge that the defect held. A relaxation stops, often at its first step in the second functional, once it is predicted to gain under 4 meV more in the first or 8 meV in the second, and that gain is counted. One that runs out of steps may have up to 50 meV left. The size correction (after Kumagai and Oba) uses a static permittivity of 13 to 21 by axis.", "Aligned by the mean electrostatic potential, HSE06's valence-band top lies 0.53 eV below r²SCAN's, and its conduction-band bottom 0.04 eV below r²SCAN's, whose gap is 2.77 eV with the supercell's settings. Unless it is said below, a deep level stays put while those edges move, so its depth changes by that edge's shift.", "The 4f electrons of Nd are held in the core, so any band edge, level or trapping that they would bring is left out.", "The remaining notes are on the crystal's structure and ground state.", "The gap in r²SCAN is typically 20 to 30% too narrow, by our tests."], "caution": "Some of these results are doubtful; see the notes after them.", "structure": {"cell": {"a": 3.53, "c": 6.056}, "sites": [["Ca", "1a", 0, 0, 0], ["Mg", "2d", "1/3", "2/3", 0.3598], ["N", "2d", "1/3", "2/3", 0.7331]], "relaxed_in": "r²SCAN", "starting_structure": "a calculated one from the Materials Project"}, "values": {"host_band_gap_eV": 3.25, "stable_charges": [1, 0], "further_charges_may_be_stable": true, "transition_levels": [{"charges": "+1/0", "above_valence_band_eV": null, "below_conduction_band_eV": null}], "formation_energy_with_fermi_level_at_valence_band_top_eV": {"+1": -1.47, "0": null, "-1": 5.07}, "formation_energy_with_fermi_level_in_mid_gap_eV": 0.16, "growth_for_these_energies": {"favours_the_defect": "most", "chemical_potentials_from_elements_at_0_K_eV": {"Nd": -0.93, "Ca": -0.32}, "in_equilibrium_with": ["solid Mg₃N₂ from the Materials Project", "solid CaMg₂ from the Materials Project", "solid NdN from the Materials Project"]}, "unpaired_electrons_outside_4f_shells": {"+1": 0, "0": 1}}, "ground_state": {"method": "r²SCAN", "program": "our DFT code", "energy_above_hull_meV_per_atom": 0, "magnetic_order": "none"}, "notes_on_the_results": {"notes": ["It isn't known whether the defect can turn negative.", "At a charge of +1, it has 6 N at 2.57 Å and 6 Mg at 3.04 Å, where Ca had 6 N at 2.60 Å and 6 Mg at 2.98 Å. At a charge of 0 the defect has the localised electron. 48% of its orbital is on one Nd. The Nd's 6 bonds to N, of 2.57 Å, lengthen by between 0.02 and 0.07 Å.", "The following capture's numbers are only for information, and aren't settled, since the energy of one of its two charges isn't. At a charge of 0 the defect can capture a hole from the valence-band top, which frees 2.76 eV. The atoms then move, by 0.9 amu^½ Å in mass-weighted distance, and give 0.47 eV to phonons, so the emission peaks at 2.29 eV. Of that relaxation, 0.23 eV is the correction for the cell's size, mostly for the ions' polarisation beyond it. The motion and its forces are only those within the cell. By the forces that set off that motion, the phonons' mean energy is 64 meV, and so the Huang–Rhys factor is 7.2. That makes the band 0.41 eV wide at half its height in the cold, and 0.44 eV at 300 K. The two states' parabolas cross 2.8 eV up, which is the classical barrier to capture without light. Any error in HSE06's gap passes into these energies.", "At a charge of 0 the electron is loosely trapped. In our tests such ones came out up to 1.1 eV deeper than in HSE06, so that charge's energy and levels aren't settled.", "These numbers aren't settled, and are only for information. With the Fermi level at the valence-band top, the formation energy came out at 1.29 eV at a charge of 0. A localised carrier's energy is from an orbital of the distorted cell without it, and moves with its band edge from r²SCAN to HSE06. Counted from the valence-band top, the runs put the level (+1/0) at 2.76 eV.", "With the Fermi level at the valence-band top, the formation energy is 8.82 eV at a charge of −2 and 13.00 eV at −3. By these runs those charges are never stable, and in a larger cell the defect may not keep them.", "N₂ is taken as no richer than at 1000 K and 1 bar, and all else is at 0 K. With the Fermi level less than 1.47 eV above the valence-band top its energy is below zero, so it would form until it had pushed the Fermi level back.", "Only the nearest neighbours are listed, so longer bonds may be left out. HSE06 often makes so wide a gap too narrow, by a few tenths of an eV or, in the widest, by over 2 eV, so levels may lie further from one edge or both than is given, and one just inside the true gap may be missed. The edges' error also passes into the formation energies of charged states, and of those with a shallow or localised carrier."]}, "run_times": {"this_property": ["Our DFT code, r²SCAN single point (5 atoms, 196 k-points): 4 s on 4 vCPUs (AMD EPYC).", "Our DFT code, HSE06 single point with band energies (5 atoms, 196 k-points, bands at 2 k-points): 14 s on 16 vCPUs (AMD EPYC).", "Our DFT code, r²SCAN single point with band energies (5 atoms, 320 k-points, bands at 4 k-points): 5 s on 4 vCPUs (AMD EPYC).", "Our DFT code, r²SCAN DFPT Γ-point phonons, permittivity and Born charges with their ground state (5 atoms, 288 k-points, further k-points of its own for the field's response): 13 s on 16 vCPUs (AMD EPYC).", "pydefect, finite-size charge corrections, 27 runs: 2 to 6 s each on 4 vCPUs (AMD EPYC), summing to 80 s.", "Its runs, timed or not, include those on the perfect crystal, and any on an element, but not those behind its hull of competing phases."]}}